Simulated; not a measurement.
{"material": "Zn₀.₅Cd₀.₅S/Ge on GaAs(110)", "family": "junctions between semiconductors of different families", "design": {"substrate": "GaAs", "face": "110", "first": "Zn0.5Cd0.5S", "second": "Ge"}, "junction": "Zn₀.₅Cd₀.₅S/Ge on GaAs(110)", "substrate": "GaAs", "face": "110", "method": "VASP. Each layer is strained to the substrate's lattice and relaxed in r²SCAN+rVV10. Its band edges are HSE06's, plus the shift that spin–orbit coupling gives the valence edge in r²SCAN. A superlattice of the two, relaxed in r²SCAN, lines them up. An alloy's conduction edge is the centre of its lowest unfolded valley. Its valence edge comes from the centre of its cell's three top levels, split again by the standard three-band formula, with its parents' calculated splitting under this strain and the cell's own strength of spin–orbit coupling.", "check_against_measurements": {"summary": "Against 14 measured junctions between families, the barrier for holes missed by 0.38 eV on average and by up to 0.75. Ten have germanium or its tin alloy as one side, six of them from one laboratory, and all ten steps came out too large in size. Only two join a III–V to a II–VI, and both came out about 0.2 eV too small. The other two, with silicon and copper chloride, came out 0.6 eV too small, and silicon-rich layers were left out of these rules after that was seen. Ten were measured on (001), where the offset depends on the interface's make-up, and all were calculated on (110). Barriers for electrons missed by 0.34 on average, their changes were no better than predicting none, and the gaps weren't scored.", "properties": {"barrier for holes": {"bar": "missed, with values 0.38 eV off on average against a bar of 0.34, though its error in a change is 0.17 where predicting no change has 0.49", "least_change_taken_as_resolved": "0.65 eV"}}, "failed": {"barrier for electrons": "an error in a change of 0.34 eV, against a bar of 0.17 and 0.33 for predicting no change"}}, "limits": "The atoms are at rest and the interfaces abrupt. Each layer is taken as coherent and uniform, whether or not it could be grown so. This method's gaps are mostly too small, by up to about 0.3 eV in cubic III–V compounds, 0.5 in cubic II–VI ones and 0.9 in ZnO, so it can close a narrow gap that is really open. Real interfaces between families mix and dope each other, which is left out. Against the centre of the top levels in cells of 256 atoms, in r²SCAN without spin–orbit coupling, an alloy's valence edge was mostly within 0.04 eV, but up to 0.12 too low in alloys of very unlike anions, whose highest, partly localised level lay up to 0.18 above it. The small cell also mixes the valleys, so the conduction edge can lie 0.3 eV above the cell's lowest level, and is then uncertain by about 0.1.", "definition": "A barrier is the step in energy that a carrier meets in passing from the first layer into the second, as the mean of the superlattice's two interfaces. For electrons it is the second layer's conduction edge less the first's, and for holes the first layer's valence edge less the second's.", "barriers_eV": {"HSE06": {"electrons": 0.203, "holes": -1.946}, "HSE06 with spin–orbit coupling": {"electrons": 0.203, "holes": -2.034}}, "alignment_as_calculated": "of type II, with electrons in the first layer and holes in the second, whose edges lie 0.51 eV apart (within the method's error of touching), though its smaller barrier is near enough to zero for the method's error to change the type", "first_layer": {"material": "Zn0.5Cd0.5S", "cell": "one special quasirandom structure of 32 atoms", "unstrained_a_by_Vegards_law_A": 5.617, "mean_strain_in_plane_percent": 0.61, "strain_along_growth_axis_percent": -0.72, "mean_tensile_stress_in_plane_GPa": 0.8, "mean_bond_lengths_A": {"Cd–S": 2.532, "Zn–S": 2.349}, "band_gap_eV": {"HSE06": 2.55, "HSE06 with spin–orbit coupling": 2.542}, "HSE06_valleys_above_conduction_edge_eV": {"Γ": [0.0], "L": [1.59, 1.59, 1.68, 1.68], "X": [1.83, 1.83, 1.75], "Δ": [1.95, 1.95, 1.93]}, "splitting_of_top_two_valence_bands_from_its_parents_under_this_strain_eV": 0.043, "small_cells_own_highest_level_above_the_valence_edge_eV": 0.023, "structure_before_relaxing": {"cell_A": [[7.992, 0.0, 0.0], [0.0, 11.302, 0.0], [0.0, 0.0, 7.915]], "symbols": ["Zn", "S", "Zn", "S", "Cd", "S", "Zn", "S", "Zn", "S", "Zn", "S", "Zn", "S", "Cd", "S", "Cd", "S", "Zn", "S", "Cd", "S", "Cd", "S", "Zn", "S", "Cd", "S", "Cd", "S", "Cd", "S"], "positions_A": [[0.0, 0.0, 0.989], [0.0, 1.413, 2.968], [1.998, 2.826, 2.968], [1.998, 4.238, 0.989], [0.0, 0.0, 4.947], [0.0, 1.413, 6.926], [1.998, 2.826, 6.926], [1.998, 4.238, 4.947], [0.0, 5.651, 0.989], [0.0, 7.064, 2.968], [1.998, 8.476, 2.968], [1.998, 9.889, 0.989], [0.0, 5.651, 4.947], [0.0, 7.064, 6.926], [1.998, 8.476, 6.926], [1.998, 9.889, 4.947], [3.996, 0.0, 0.989], [3.996, 1.413, 2.968], [5.994, 2.826, 2.968], [5.994, 4.238, 0.989], [3.996, 0.0, 4.947], [3.996, 1.413, 6.926], [5.994, 2.826, 6.926], [5.994, 4.238, 4.947], [3.996, 5.651, 0.989], [3.996, 7.064, 2.968], [5.994, 8.476, 2.968], [5.994, 9.889, 0.989], [3.996, 5.651, 4.947], [3.996, 7.064, 6.926], [5.994, 8.476, 6.926], [5.994, 9.889, 4.947]]}, "structure_after_relaxing": {"cell_A": [[7.992, 0.0, 0.0], [0.0, 11.302, 0.0], [0.0, 0.0, 7.887]], "symbols": ["Zn", "S", "Zn", "S", "Cd", "S", "Zn", "S", "Zn", "S", "Zn", "S", "Zn", "S", "Cd", "S", "Cd", "S", "Zn", "S", "Cd", "S", "Cd", "S", "Zn", "S", "Cd", "S", "Cd", "S", "Cd", "S"], "positions_A": [[0.034, 0.069, 1.029], [0.001, 1.567, 2.832], [1.964, 2.891, 2.916], [1.997, 4.249, 0.989], [0.044, 0.075, 4.882], [0.133, 1.432, 7.021], [1.965, 2.885, 6.947], [1.869, 4.112, 4.93], [0.038, 5.576, 1.024], [0.129, 6.925, 2.956], [1.957, 8.402, 2.918], [1.863, 9.896, 1.113], [0.039, 5.564, 4.887], [0.004, 6.788, 6.898], [1.952, 8.405, 6.948], [1.993, 9.757, 4.812], [3.947, 0.049, 1.03], [3.998, 1.698, 2.951], [6.031, 2.898, 2.914], [5.992, 4.377, 1.109], [3.945, 0.063, 4.878], [3.879, 1.568, 6.9], [6.044, 2.886, 6.947], [6.113, 4.244, 4.811], [3.956, 5.587, 1.025], [3.874, 7.061, 2.833], [6.041, 8.386, 2.914], [6.114, 10.035, 0.991], [3.948, 5.566, 4.881], [3.998, 6.923, 7.014], [6.045, 8.397, 6.95], [5.992, 9.898, 4.93]]}}, "second_layer": {"material": "Ge", "cell": "four atoms", "unstrained_a_by_Vegards_law_A": 5.65, "mean_strain_in_plane_percent": 0.02, "strain_along_growth_axis_percent": 0.04, "mean_tensile_stress_in_plane_GPa": -0.0, "mean_bond_lengths_A": {"Ge–Ge": 2.447}, "band_gap_eV": {"HSE06": 0.806, "HSE06 with spin–orbit coupling": 0.711}, "HSE06_valleys_above_conduction_edge_eV": {"L": [0.0, 0.0, -0.0, -0.0], "Γ": [0.08], "Δ": [0.24, 0.24, 0.24], "X": [0.44, 0.44, 0.44]}, "r2SCAN_splitting_of_top_two_valence_bands_eV": 0.002, "structure_before_relaxing": {"cell_A": [[3.996, 0.0, 0.0], [0.0, 5.651, 0.0], [0.0, 0.0, 3.995]], "symbols": ["Ge", "Ge", "Ge", "Ge"], "positions_A": [[0.0, 0.0, 0.999], [0.0, 1.413, 2.996], [1.998, 2.826, 2.996], [1.998, 4.238, 0.999]]}, "structure_after_relaxing": {"cell_A": [[3.996, 0.0, 0.0], [0.0, 5.651, 0.0], [0.0, 0.0, 3.997]], "symbols": ["Ge", "Ge", "Ge", "Ge"], "positions_A": [[0.0, 0.0, 0.999], [-0.0, 1.413, 2.998], [1.998, 2.826, 2.998], [1.998, 4.238, 0.999]]}}, "superlattice_before_relaxing": {"cell_A": [[7.992, 0.0, 0.0], [0.0, 11.302, 0.0], [0.0, 0.0, 31.761]], "symbols": ["Zn", "S", "Zn", "S", "Cd", "S", "Zn", "S", "Zn", "S", "Zn", "S", "Zn", "S", "Cd", "S", "Cd", "S", "Zn", "S", "Cd", "S", "Cd", "S", "Zn", "S", "Cd", "S", "Cd", "S", "Cd", "S", "Zn", "S", "Zn", "S", "Cd", "S", "Zn", "S", "Zn", "S", "Zn", "S", "Zn", "S", "Cd", "S", "Cd", "S", "Zn", "S", "Cd", "S", "Cd", "S", "Zn", "S", "Cd", "S", "Cd", "S", "Cd", "S", "Ge", "Ge", "Ge", "Ge", "Ge", "Ge", "Ge", "Ge", "Ge", "Ge", "Ge", "Ge", "Ge", "Ge", "Ge", "Ge", "Ge", "Ge", "Ge", "Ge", "Ge", "Ge", "Ge", "Ge", "Ge", "Ge", "Ge", "Ge", "Ge", "Ge", "Ge", "Ge", "Ge", "Ge", "Ge", "Ge", "Ge", "Ge", "Ge", "Ge", "Ge", "Ge", "Ge", "Ge", "Ge", "Ge", "Ge", "Ge", "Ge", "Ge", "Ge", "Ge", "Ge", "Ge", "Ge", "Ge", "Ge", "Ge", "Ge", "Ge", "Ge", "Ge", "Ge", "Ge"], "positions_A": [[0.034, 0.069, 1.029], [0.001, 1.567, 2.832], [1.964, 2.891, 2.916], [1.997, 4.249, 0.989], [0.044, 0.075, 4.882], [0.133, 1.432, 7.021], [1.965, 2.885, 6.947], [1.869, 4.112, 4.93], [0.038, 5.576, 1.024], [0.129, 6.925, 2.956], [1.957, 8.402, 2.918], [1.863, 9.896, 1.113], [0.039, 5.564, 4.887], [0.004, 6.788, 6.898], [1.952, 8.405, 6.948], [1.993, 9.757, 4.812], [3.947, 0.049, 1.03], [3.998, 1.698, 2.951], [6.031, 2.898, 2.914], [5.992, 4.377, 1.109], [3.945, 0.063, 4.878], [3.879, 1.568, 6.9], [6.044, 2.886, 6.947], [6.113, 4.244, 4.811], [3.956, 5.587, 1.025], [3.874, 7.061, 2.833], [6.041, 8.386, 2.914], [6.114, 10.035, 0.991], [3.948, 5.566, 4.881], [3.998, 6.923, 7.014], [6.045, 8.397, 6.95], [5.992, 9.898, 4.93], [0.034, 0.069, 8.916], [0.001, 1.567, 10.718], [1.964, 2.891, 10.803], [1.997, 4.249, 8.876], [0.044, 0.075, 12.769], [0.133, 1.432, 14.907], [1.965, 2.885, 14.834], [1.869, 4.112, 12.817], [0.038, 5.576, 8.911], [0.129, 6.925, 10.843], [1.957, 8.402, 10.805], [1.863, 9.896, 9.0], [0.039, 5.564, 12.774], [0.004, 6.788, 14.784], [1.952, 8.405, 14.834], [1.993, 9.757, 12.698], [3.947, 0.049, 8.916], [3.998, 1.698, 10.837], [6.031, 2.898, 10.801], [5.992, 4.377, 8.996], [3.945, 0.063, 12.765], [3.879, 1.568, 14.787], [6.044, 2.886, 14.834], [6.113, 4.244, 12.698], [3.956, 5.587, 8.912], [3.874, 7.061, 10.72], [6.041, 8.386, 10.8], [6.114, 10.035, 8.877], [3.948, 5.566, 12.768], [3.998, 6.923, 14.901], [6.045, 8.397, 14.837], [5.992, 9.898, 12.817], [0.0, 0.0, 16.772], [0.0, 1.413, 18.771], [1.998, 2.826, 18.771], [1.998, 4.238, 16.772], [0.0, 0.0, 20.769], [0.0, 1.413, 22.768], [1.998, 2.826, 22.768], [1.998, 4.238, 20.769], [0.0, 0.0, 24.766], [0.0, 1.413, 26.764], [1.998, 2.826, 26.764], [1.998, 4.238, 24.766], [0.0, 0.0, 28.763], [0.0, 1.413, 30.761], [1.998, 2.826, 30.761], [1.998, 4.238, 28.763], [0.0, 5.651, 16.772], [0.0, 7.064, 18.771], [1.998, 8.477, 18.771], [1.998, 9.889, 16.772], [0.0, 5.651, 20.769], [0.0, 7.064, 22.768], [1.998, 8.477, 22.768], [1.998, 9.889, 20.769], [0.0, 5.651, 24.766], [0.0, 7.064, 26.764], [1.998, 8.477, 26.764], [1.998, 9.889, 24.766], [0.0, 5.651, 28.763], [0.0, 7.064, 30.761], [1.998, 8.477, 30.761], [1.998, 9.889, 28.763], [3.996, 0.0, 16.772], [3.996, 1.413, 18.771], [5.994, 2.826, 18.771], [5.994, 4.238, 16.772], [3.996, 0.0, 20.769], [3.996, 1.413, 22.768], [5.994, 2.826, 22.768], [5.994, 4.238, 20.769], [3.996, 0.0, 24.766], [3.996, 1.413, 26.764], [5.994, 2.826, 26.764], [5.994, 4.238, 24.766], [3.996, 0.0, 28.763], [3.996, 1.413, 30.761], [5.994, 2.826, 30.761], [5.994, 4.238, 28.763], [3.996, 5.651, 16.772], [3.996, 7.064, 18.771], [5.994, 8.477, 18.771], [5.994, 9.889, 16.772], [3.996, 5.651, 20.769], [3.996, 7.064, 22.768], [5.994, 8.477, 22.768], [5.994, 9.889, 20.769], [3.996, 5.651, 24.766], [3.996, 7.064, 26.764], [5.994, 8.477, 26.764], [5.994, 9.889, 24.766], [3.996, 5.651, 28.763], [3.996, 7.064, 30.761], [5.994, 8.477, 30.761], [5.994, 9.889, 28.763]]}, "superlattice_after_relaxing": {"cell_A": [[7.992, 0.0, 0.0], [0.0, 11.302, 0.0], [0.0, 0.0, 31.761]], "symbols": ["Zn", "S", "Zn", "S", "Cd", "S", "Zn", "S", "Zn", "S", "Zn", "S", "Zn", "S", "Cd", "S", "Cd", "S", "Zn", "S", "Cd", "S", "Cd", "S", "Zn", "S", "Cd", "S", "Cd", "S", "Cd", "S", "Zn", "S", "Zn", "S", "Cd", "S", "Zn", "S", "Zn", "S", "Zn", "S", "Zn", "S", "Cd", "S", "Cd", "S", "Zn", "S", "Cd", "S", "Cd", "S", "Zn", "S", "Cd", "S", "Cd", "S", "Cd", "S", "Ge", "Ge", "Ge", "Ge", "Ge", "Ge", "Ge", "Ge", "Ge", "Ge", "Ge", "Ge", "Ge", "Ge", "Ge", "Ge", "Ge", "Ge", "Ge", "Ge", "Ge", "Ge", "Ge", "Ge", "Ge", "Ge", "Ge", "Ge", "Ge", "Ge", "Ge", "Ge", "Ge", "Ge", "Ge", "Ge", "Ge", "Ge", "Ge", "Ge", "Ge", "Ge", "Ge", "Ge", "Ge", "Ge", "Ge", "Ge", "Ge", "Ge", "Ge", "Ge", "Ge", "Ge", "Ge", "Ge", "Ge", "Ge", "Ge", "Ge", "Ge", "Ge", "Ge", "Ge"], "positions_A": [[0.03, -0.068, 0.922], [0.002, 1.349, 2.816], [1.964, 2.667, 2.888], [2.0, 4.141, 0.992], [0.041, -0.134, 4.866], [0.127, 1.212, 7.001], [1.964, 2.653, 6.919], [1.863, 3.88, 4.908], [0.027, 5.545, 0.95], [0.13, 6.7, 3.005], [1.963, 8.151, 2.871], [1.877, 9.685, 1.053], [0.036, 5.331, 4.904], [0.001, 6.575, 6.886], [1.953, 8.192, 6.869], [1.991, 9.553, 4.734], [3.952, -0.068, 0.93], [3.998, 1.493, 2.958], [6.031, 2.675, 2.833], [5.999, 4.175, 0.983], [3.945, -0.148, 4.874], [3.877, 1.337, 6.905], [6.037, 2.659, 6.878], [6.112, 4.02, 4.737], [3.976, 5.541, 0.906], [3.879, 6.825, 2.864], [6.041, 8.131, 2.874], [6.109, 9.794, 0.935], [3.942, 5.321, 4.895], [3.997, 6.713, 6.998], [6.043, 8.189, 6.883], [5.992, 9.688, 4.86], [0.032, -0.159, 8.89], [0.0, 1.344, 10.689], [1.964, 2.666, 10.751], [1.997, 4.026, 8.835], [0.036, -0.165, 12.733], [0.108, 1.282, 14.862], [1.969, 2.767, 14.855], [1.873, 3.875, 12.762], [0.033, 5.349, 8.884], [0.13, 6.691, 10.816], [1.957, 8.168, 10.73], [1.862, 9.668, 8.931], [0.037, 5.319, 12.744], [0.0, 6.706, 14.695], [1.95, 8.393, 14.851], [1.989, 9.548, 12.588], [3.947, -0.178, 8.93], [3.995, 1.473, 10.855], [6.028, 2.672, 10.741], [5.989, 4.145, 8.934], [3.944, -0.176, 12.783], [3.873, 1.318, 14.862], [6.005, 2.795, 14.854], [6.108, 4.016, 12.627], [3.957, 5.362, 8.885], [3.87, 6.821, 10.703], [6.038, 8.14, 10.734], [6.112, 9.809, 8.824], [3.946, 5.327, 12.76], [3.992, 6.819, 14.839], [6.039, 8.375, 14.89], [5.988, 9.68, 12.718], [0.014, 0.141, 16.907], [0.002, 1.672, 18.817], [1.997, 3.074, 18.829], [1.997, 4.295, 16.722], [-0.004, 0.217, 20.793], [0.002, 1.642, 22.784], [1.998, 3.058, 22.807], [1.998, 4.483, 20.817], [0.008, 0.227, 24.78], [0.008, 1.63, 26.777], [2.008, 3.039, 26.816], [2.003, 4.458, 24.815], [0.006, 0.234, 28.776], [0.016, 1.499, 30.856], [1.982, 2.948, 30.709], [1.998, 4.491, 28.799], [0.019, 5.72, 16.845], [0.001, 7.315, 18.741], [1.994, 8.724, 18.851], [1.987, 10.03, 16.808], [-0.005, 5.886, 20.756], [0.002, 7.285, 22.774], [1.998, 8.697, 22.834], [1.996, 10.114, 20.848], [0.006, 5.872, 24.777], [0.006, 7.299, 26.765], [2.008, 8.702, 26.83], [2.003, 10.115, 24.826], [0.003, 5.894, 28.756], [0.0, 7.109, 30.865], [1.983, 8.538, 30.748], [2.002, 10.116, 28.843], [3.971, 0.138, 16.886], [3.989, 1.662, 18.806], [5.989, 3.065, 18.863], [5.984, 4.382, 16.832], [3.998, 0.215, 20.786], [3.998, 1.646, 22.772], [5.998, 3.056, 22.831], [5.993, 4.472, 20.844], [3.998, 0.226, 24.759], [4.001, 1.62, 26.756], [5.996, 3.035, 26.821], [5.998, 4.461, 24.828], [4.004, 0.231, 28.757], [3.998, 1.588, 30.767], [6.025, 2.943, 30.724], [6.006, 4.479, 28.805], [3.966, 5.73, 16.895], [3.986, 7.314, 18.78], [5.989, 8.729, 18.816], [5.995, 10.074, 16.785], [3.999, 5.888, 20.783], [3.998, 7.29, 22.79], [5.998, 8.697, 22.826], [5.994, 10.101, 20.832], [3.999, 5.871, 24.784], [4.003, 7.285, 26.776], [5.997, 8.704, 26.805], [5.999, 10.122, 24.81], [4.005, 5.896, 28.78], [4.005, 7.15, 30.872], [6.018, 8.55, 30.713], [6.004, 10.114, 28.811]]}, "run_times": ["r²SCAN+rVV10 relaxation of a strained layer in VASP, 2 runs (4 to 32 atoms): 121 to 4,749 s each on 16 vCPUs (AMD EPYC, Intel Xeon).", "r²SCAN and HSE06 levels of a strained layer in VASP, 2 runs (4 to 32 atoms): 413 to 1,397 s each on 16 vCPUs (AMD EPYC).", "r²SCAN levels of a strained layer, without and with spin–orbit coupling, in VASP, 2 runs (4 to 32 atoms): 45 to 824 s each on 16 vCPUs (AMD EPYC).", "r²SCAN relaxation of the superlattice in VASP (128 atoms): 4,485 s on 60 vCPUs (AMD EPYC)."]}